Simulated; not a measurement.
{"formula": "Np(SeO3)2", "space_group": "P2_1/c", "property": "magnetic ordering temperature, exchange couplings and magnons", "method": {"name": "r²SCAN+U (U = 1 eV on Np) fit to collinear orders' energies, with a classical Monte Carlo", "program": "The DFT code and UppASD 6.0.2", "known_error": "Our tests had too few crystals with such spins to give its error."}, "notes": ["These values belong to the calculated collinear order, which may well not be the real one, and another order would have others.", "The couplings are from the energies of collinear orders, with the relaxed crystal held. 14 runs were made, in cells of up to 72 atoms. The k-meshes have 12 to 20 points.", "The Curie–Weiss temperature is much rougher than an ordering temperature, and can have the wrong sign where couplings compete.", "With the same couplings, quantum spins S would have mean-field and Curie–Weiss temperatures (S + 1)/S times as large as these classical ones.", "With a U the couplings and magnons may still be too strong. Classical spins order too low, which can hide that in the temperature.", "The remaining notes are on the crystal's structure and ground state.", "The ground state's moments on neptunium are the spins alone, without the orbital moments that spin–orbit coupling brings. The real moments on neptunium, and their order, may be quite different, or they may vanish.", "r²SCAN+U can choose the wrong magnetic order, or give one to a crystal that really has none."], "caution": "Some of these results are doubtful; see the notes after them.", "structure": {"cell": {"a": 7.033, "b": 10.753, "c": 8.668, "beta": 125.64}, "sites": [["Np", "4e", 0.2453, 0.0976, 0.4893], ["Se", "4e", 0.1943, 0.7165, 0.9317], ["Se", "4e", 0.2857, 0.073, 0.072], ["O", "4e", 0.0089, 0.6021, 0.9159], ["O", "4e", 0.0516, 0.743, 0.2019], ["O", "4e", 0.1517, 0.0847, 0.1831], ["O", "4e", 0.3875, 0.6057, 0.957], ["O", "4e", 0.4129, 0.2173, 0.1222], ["O", "4e", 0.4707, 0.016, 0.782]], "relaxed_in": "r²SCAN+U (U = 1 eV on Np)", "starting_structure": "a measured one from the Crystallography Open Database"}, "values": {"curie_temperature_K": null}, "ground_state": {"method": "r²SCAN+U", "program": "dft", "energy_above_hull_meV_per_atom": 0, "magnetic_order": "ferromagnetic", "kind_of_order_is_decided_in_this_method": false}, "notes_on_the_results": {"notes": ["Because of the f moments of Np, none of the figures below is given as a value.", "They are fitted to E = −Σ J e·e over pairs of unit vectors, so a positive J favours parallel spins. There are 7 couplings, out to 7.0 Å, which take in those of longer bonds. The fit misses the energies by 0.01 meV per spin, where those energies span 1.7 meV per spin. The spins are Np 3.0 μB, by the orders' net moments. Spin–orbit coupling is left out, and the functional describes the f moments of Np badly, so what follows may be far from the truth.", "The chief couplings in meV, each with the first atom's number of such neighbours: Np–Np +0.28 (1 at 4.06 Å), +0.84 (1 at 4.14 Å), 0.00 (2 at 5.43 Å), +0.01 (2 at 6.43 Å), +0.29 (2 at 6.59 Å), +0.12 (2 at 6.59 Å), +0.01 (2 at 7.03 Å).", "All of one atom's couplings add up to: Np +1.96 meV.", "In the model this order is stable against every small turn, so no spiral, canting or other order lies lower.", "In a classical Monte Carlo (UppASD) it orders at 4.6 K, against 7.6 K in mean field. The Curie–Weiss temperature is +7.6 K for these classical spins.", "Magnons, by UppASD's linear spin-wave theory without anisotropy: their band is 2.3 meV wide, and the stiffness D of ħω = Dq² is 4.3 meV Å², the geometric mean of three principal values that run from 1.4 to 7.6. That is an exchange stiffness A of 0.04 pJ/m.", "The remaining notes are on the crystal's structure and ground state.", "The magnetic order is undecided, since the lowest states are too close to rank with confidence.", "The gap depends on the order: in r²SCAN+U and on the same k-points, another state, with opposed spins and no net moment, has a gap that is 0.14 eV wider."]}, "run_times": {"this_property": ["r²SCAN+U single point, 14 runs (spin-polarised): from 57 s (36 atoms, 20 k-points) to 3.4 min (72 atoms, 12 k-points) on 16 vCPUs (AMD EPYC), summing to 29 min.", "UppASD, classical Heisenberg Monte Carlo temperature scan with the model's ground state and spin waves (4 spins and 24 couplings per cell, supercells of some thousands of spins): 37 s on 16 vCPUs (AMD EPYC).", "Together these used 7.9 vCPU-hours."]}}